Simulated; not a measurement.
{"formula": "Sr2ZnTeS5", "space_group": "Cmc2_1", "property": "Bader charges", "method": {"name": "r²SCAN, with Bader's analysis of the density", "program": "our DFT code", "known_error": "In our tests on over 100 crystals, our DFT code's and VASP's mean charges of an element differed by 0.01 e in the median, and by about 0.3 e at most, in perchlorates, where our DFT code's match a calculation with all the electrons."}, "notes": ["Sites are numbered by element in the order of the structure's list, and are given only where an element's atoms differ by 0.05 e or more.", "A Bader charge is not an oxidation state: in a salt it's usually smaller, and in an alloy it also counts how the atoms share the space.", "Our own script averages the atoms' charges, and gives any maximum of the density on a bond between two like atoms of a non-metal or metalloid to those atoms.", "The values leave out spin–orbit coupling."], "caution": "The crystal's structure or ground state is in some doubt; see the notes after the results.", "values": {"mean_charges_e": {"Sr": 1.56, "Zn": 0.92, "Te": 1.26, "S": -1.06}, "charges_of_unlike_sites_e": {"S1": -1.04, "S2": -0.97, "S3": -0.89, "S4": -1.09, "S5": -1.3}, "mean_basin_volumes_Å3": {"Sr": 19.0, "Zn": 13.3, "Te": 19.8, "S": 28.9}}, "structure": {"cell": {"a": 3.979, "b": 17.471, "c": 12.392}, "sites": [["Sr", "4a", 0, 0.097, 0], ["Sr", "4a", 0, 0.1228, 0.3706], ["Zn", "4a", 0, 0.4418, 0.227], ["Te", "4a", 0, 0.2192, 0.6524], ["S", "4a", 0, 0.056, 0.6275], ["S", "4a", 0, 0.2717, 1.0027], ["S", "4a", 0, 0.3004, 0.2953], ["S", "4a", 0, 0.3601, 0.6782], ["S", "4a", 0, 0.499, 0.3913]], "relaxed_in": "r²SCAN", "starting_structure": "a calculated one from the Alexandria database"}, "ground_state": {"method": "r²SCAN", "program": "our DFT code", "energy_above_hull_meV_per_atom": 52, "magnetic_order": "none"}, "notes_on_the_results": {"notes": ["The remaining notes are on the crystal's structure and ground state.", "Without spin–orbit coupling, a narrow gap in r²SCAN of a compound of Sb, Te, Hg or Tl can be too wide as well as too narrow."]}, "run_times": {"this_property": ["Our DFT code, r²SCAN single point with Bader charges (18 atoms, 120 k-points): 52 s on 4 vCPUs (AMD EPYC)."]}}